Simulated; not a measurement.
{"fragment": "CH3", "formula": "CH3", "covered_by": "(EtCp)*, 3 in the cell, or 1.8 a nm²", "abbreviations": {"EtCp": "ethylcyclopentadienyl, C7H9"}, "face": "Ru(10-15)", "about": "Part of a network of reactions for the thermal atomic layer deposition of Ru on itself. The slab was cut from the crystal at rev-vdW-DF2's lattice (a = 2.711, c = 4.276 Å), and is 7.2 Å thick, with its lowest 50% of atoms held. It has narrow (0001) terraces, between steps of both close-packed sorts. In rev-vdW-DF2's tests of this slab with Cl, CO and an adatom, a finer k-mesh than the energies' moved an energy of adsorption by up to 0.01 eV (0.6%), a wider cell (where the site was the same) by 0.01 eV (0.6%), and more held layers by 0.13 eV (7.0%), where the percentages are of those energies' mean size.", "method": "Plane-wave PAW DFT in our DFT code. rev-vdW-DF2 made the structures and vibrations, from starts that learned potentials proposed, and r²SCAN+rVV10, optB88-vdW and RPBE are single points on those structures. optB88-vdW is close kin to rev-vdW-DF2, so their agreement shows little. RPBE has no dispersion, so it binds large fragments too weakly, to the slab and to each other. A star marks what is adsorbed. Energies are electronic, with no zero-point energy unless they say so. PET-MAD ran with D3 dispersion. The slab is Ru100, with its lowest 50 atoms held, in a cell of 1.69 nm² by 25 Å, with a dipole correction. Its k-mesh is 2×2 shifted for structures and 2×2 shifted for energies, which are extrapolated from a Gaussian smearing of 0.2 eV. Each energy had a search for lower electronic states. rev-vdW-DF2's also tested for a magnet, and the other methods have spin only where it found one. In a bond or a structure the slab's atoms are marked (s) and the layer's (l), and z is from the slab's highest atom under the layer alone. Atoms count as bonded within 1.22 times the sum of their covalent radii plus 0.1 Å, and hollows of different stacking aren't told apart. Wavenumbers are with the slab held still, so by the reduced mass the stretch of a bond to one of its atoms is too low, by up to about half where that atom is much the lighter. The layer is held still too, so the stretch of a heavy atom's bond to one of its light atoms can be several times too low. The layer's copies are spectators, and whatever the equation names is added to them. Every structure has that same count, which stay whole on the slab but are arranged anew, and its energy is taken against the layer alone, as its own search arranged it, which needn't be the lowest way. What is added can squeeze the spectators into the rest of a small cell, which can cost more than on a wide face at this coverage. Only a metal atom that is added, bare or in a complex, may bond to spectators, and not if one of its ligands is their like. Any other bond to one counts as another species, and so as another step. Whether such a layer would form, or last at a process's temperature, isn't tested here.", "the_layer_alone_in_rev-vdW-DF2": {"copies_by_their_bonds": {"C to 1 Ru (×4)": 2, "C to 1 Ru (×5)": 1}}, "known_errors": ["Against 9 binding energies of H, O and small molecules on Ru, Rh and Ir, derived from measurements, the mean absolute error was 0.33 eV (29% of the mean size) in rev-vdW-DF2, 0.49 (43%) in r²SCAN+rVV10, 0.33 (29%) in optB88-vdW and 0.29 (25%) in RPBE. In rev-vdW-DF2, all of them were too strong. RPBE's error is mostly that of NH₃ and two alkanes, which it binds too weakly or not at all. In rev-vdW-DF2, 7 differences between them of over 0.2 eV (0.61 on average) were 25% off, and 100% had the right sign. So rev-vdW-DF2 missed our pass mark (0.2 eV and 25%, with differences under 50% off and 85% right in sign). Trends between faces are barely tested. No measured case had a halogen, a precursor or a large ligand, or was on Mo or a compound.", "That check is of clean faces. Among spectators only two values were checked, water's binding among O on Ru and CO's barrier to burning among O on Rh (with 0.44 of a layer, against the measured 0.5), and the mean absolute error was 0.18 eV (20% of the mean size) in rev-vdW-DF2, 0.33 (37%) in r²SCAN+rVV10, 0.18 (21%) in optB88-vdW and 0.27 (30%) in RPBE. These are too few for a pass.", "A lower arrangement may exist. A fragment that is no step's reactant has seldom had such a start.", "Of 161 random states and tops on covered faces, a search twice as long from another seed found one lower by over 0.1 eV for 29 (18%), by 1.12 eV at most, and only a higher one for 25. It found one for 1 of the 2 that had none.", "In 14 random cases with no spin in the narrower cells, VASP's r²SCAN+rVV10 gave the saddles' heights over their two ends within 0.008 eV of this program's on average (1.0% of their mean size), and 0.04 eV at worst."], "search": "The learned potential PET-MAD relaxed 66 starts, and then 32 changes to the lowest. Some were set aside, as a spectator broke up (9 starts); it bonded to a spectator (5 starts). Another learned potential relaxed the lowest again. DFT relaxed 4 of the proposed structures.", "reaction": "CH3(g) → CH3*", "its_energy_eV": {"covered": {"rev-vdW-DF2": -2.49, "r²SCAN+rVV10": -2.45, "optB88-vdW": -2.4, "RPBE": -1.85, "range": "0.64 eV, 28% of their mean size (0.09 eV without RPBE)", "signs": "agree"}, "clean": {"rev-vdW-DF2": -2.63, "r²SCAN+rVV10": -2.6, "optB88-vdW": -2.55, "RPBE": -2.11}}, "rise_from_the_clean_face_eV": {"rev-vdW-DF2": 0.14, "r²SCAN+rVV10": 0.15, "optB88-vdW": 0.15, "RPBE": 0.27, "range": "0.13 eV, 73% of their mean size (0.01 eV without RPBE)", "signs": "agree"}, "in_rev-vdW-DF2": {"bonded": "C to 2 Ru; H to 1 Ru", "bonded_on_the_clean_face": "C to 2 Ru; H to 1 Ru", "bonds_to_the_slab_Å": {"C1–Ru(s)": [2.16, 2.33], "H3–Ru(s)": [2.0]}, "own_bonds_Å": {"C1–H2": 1.1, "C1–H3": 1.15, "C1–H4": 1.1}, "bader_charge_e": -0.32, "bader_charges_e": {"C1": -0.34, "H2": 0.03, "H3": -0.03, "H4": 0.02}, "work_function_eV": {"the_layer_alone": 3.8, "with_it": 3.71}, "wavenumbers_cm-1": "94 197 226 401 555 597 1198 1266 1390 2485 2920 2990", "to_the_nearest_spectators_Å": ["H3–H(l) 2.59", "H4–H(l) 2.70", "H2–H(l) 3.31"], "structure_Å": "C1 0.00 0.00 1.78; H2 0.56 0.77 2.34; H3 0.64 -0.94 1.95; H4 -0.96 -0.22 2.28; Ru(s) -0.61 1.08 0.02; Ru(s) 0.67 -1.32 -0.01; H(l) 2.54 -2.63 2.41; H(l) -1.61 -2.76 1.62; H(l) 3.43 2.29 1.70"}, "notes": ["Some of the clean face's values are from a cell of another width."], "run_times": ["a search for a fragment's layers with the learned potential PET-MAD (260 atoms): 8,901 s on 16 vCPUs (AMD EPYC).", "anneals by molecular dynamics, and relaxations with a learned potential, and not DFT (148 atoms): 145 s on one shared H100.", "relaxations with a learned potential, and not DFT, 2 runs (148 to 152 atoms): 2 to 3 s each on one shared H100.", "rev-vdW-DF2 relaxation of a slab in our DFT code, 8 runs (148 to 152 atoms): 426 to 940 s each on 16 vCPUs (AMD EPYC, Intel Xeon).", "rev-vdW-DF2 single point on a slab in our DFT code, with a search for lower electronic states, 4 runs (148 to 152 atoms): 83 to 1,580 s each on 16 vCPUs (AMD EPYC, Intel Xeon).", "a search for a fragment's poses with the learned potential PET-MAD (104 atoms): 261 s on 16 vCPUs (Intel Xeon).", "a search for a fragment's poses among spectators with the learned potential PET-MAD (152 atoms): 1,050 s on 16 vCPUs (Intel Xeon).", "r²SCAN+rVV10 single point on a slab in our DFT code, with a search for lower electronic states, 2 runs (148 to 152 atoms): 316 to 333 s each on 16 vCPUs (AMD EPYC).", "optB88-vdW single point on a slab in our DFT code, with a search for lower electronic states, 2 runs (148 to 152 atoms): 126 to 184 s each on 16 vCPUs (AMD EPYC, Intel Xeon).", "RPBE single point on a slab in our DFT code, with a search for lower electronic states, 2 runs (148 to 152 atoms): 82 to 281 s each on 16 vCPUs (Intel Xeon).", "rev-vdW-DF2 force constants of an adsorbate by finite differences in our DFT code (152 atoms): 1,297 s on 16 vCPUs (AMD EPYC)."]}